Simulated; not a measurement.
{"formula": "Ti6Nb5Au", "space_group": "Immm", "property": "Mössbauer parameters", "of": {"nucleus": "197Au"}, "method": {"name": "r²SCAN", "program": "dft", "known_error": "Those of linear gold(I) were 11 to 38% too small, and those of square-planar gold(III) up to 1.9 mm/s off, most of all where the measured one is near zero. These runs use the DFT code's usual PAW data, as the ground state did."}, "notes": ["The hyperfine field rests on the calculated magnetic order, leaves out its orbital and dipolar parts, which can be as large, and isn't given as a value. It has hardly been tested at this nucleus, and may be several times off.", "Spin–orbit coupling is left out, which can move the gradients at and beside Au. In our tests it moved some heavy elements' by next to nothing, and Bi's in Bi₂Se₃ by over half.", "The gradients are those of the magnetic state, whose order, uneven filling of the orbitals or slight distortion can give a site a gradient or an asymmetry that the structure's symmetry forbids.", "The line was fitted to shifts from −1.47 to +2.45 mm/s, so one outside that range may be further off.", "The remaining notes are on the crystal's structure and ground state.", "r²SCAN can give a metal moments that are too large, or that the real one lacks, and can choose the wrong order."], "caution": "The crystal's structure or ground state is in some doubt; see the notes after the results.", "structure": {"cell": {"a": 4.599, "b": 6.538, "c": 13.758}, "sites": [["Ti", "4g", 0, 0.2467, 0], ["Ti", "8l", 0, 0.2514, 0.3325], ["Nb", "2b", 0, 0.5, 0.5], ["Nb", "4i", 0, 0, 0.1649], ["Nb", "4j", 0.5, 0, 0.3297], ["Au", "2c", 0.5, 0.5, 0]], "relaxed_in": "r²SCAN", "starting_structure": "a calculated one from the Alexandria database"}, "values": {"sites": {"Au": {"isomer_shift_mm_per_s": null, "quadrupole_splitting_mm_per_s": -0.12, "Vzz_1e21_V_per_m2": -1.07, "asymmetry": 0.69, "Vzz_axis": "along b", "contact_hyperfine_field_T": null}}}, "ground_state": {"method": "r²SCAN", "program": "dft", "energy_above_hull_meV_per_atom": 88, "magnetic_order": "antiferromagnetic", "kind_of_order_is_decided_in_this_method": false}, "notes_on_the_results": {"notes": ["The parameters are for atoms at rest. Velocities are for the γ ray of 77.3 keV. The splitting has the sign of eQVzz, for the ground level's tabulated quadrupole moment Q of +547 mb (Stone, IAEA, INDC(NDS)-0833, 2021).", "At Au the isomer shift comes out as +4.74 mm/s.", "At Au the calculation gives a contact hyperfine field of zero.", "By Löwdin's projections in the DFT code, Au's d orbitals hold 9.48 electrons, and dxy + dx²−y² − (dxz + dyz)/2 − dz² is +0.01, with z along the axis of Vzz. These counts move charge from anions to cations, so they compare only between sites with like neighbours, and to about 0.03 electron. A positive imbalance makes Vzz more positive, but uneven p orbitals, which aren't counted, often outweigh it.", "The isomer shift is against a source in Pt, from the density at the nucleus by a straight line that is fitted to the measured shifts of 12 sites. It misses those by nearly a fifth of their range, so the shift isn't given as a value.", "The remaining notes are on the crystal's structure and ground state.", "The magnetic order is undecided, since the lowest states are too close to rank with confidence."]}, "run_times": {"this_property": ["r²SCAN single point with electric field gradients (12 atoms, 960 k-points, spin-polarised): 2.3 min on 16 vCPUs (Intel Xeon).", "r²SCAN single point with electric field gradients on a coarser k-mesh as a check (12 atoms, 480 k-points, spin-polarised): 6.5 min on 4 vCPUs (Intel Xeon).", "r²SCAN single point (12 atoms, 480 k-points, spin-polarised): 3.3 min on 16 vCPUs (Intel Xeon).", "Together these used 1.9 vCPU-hours."]}}